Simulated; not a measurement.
{"formula": "Tc3Ru", "space_group": "P6_3/mmc", "property": "relaxed structure and formation energy", "method": {"name": "r²SCAN", "program": "dft", "known_error": "On alloys and other crystals with few anions or none in our tests, it missed measured formation enthalpies by 0.05 eV per atom and volumes by 1.5% on average. Its competing phases and elements may have used any of our builds. Put on one zero, their energies agreed within 0.13 meV per atom in nine of ten, but about one magnetic run in fifty ended in another state."}, "notes": ["A learned potential took the relaxation's first steps, and DFT finished it. No distortion of lower symmetry was looked for, except any that an order of spins or orbitals brings, so the crystal may be unstable against one.", "The hull is built from a list of measured and predicted phases of these elements, in the same method. Most of those were relaxed by a learned potential and then loosely by DFT, which in a few left the potential's cell as it was.", "In our tests the cohesive energies of 22 transition metals missed by 0.4 eV per atom on average, and a compound carries its elements' errors in proportion.", "The density takes Tc's mass number as 98.", "The states at the Fermi level are averaged over about 0.1 eV.", "The formation energy is relative to hcp Tc and hcp Ru.", "The relaxed crystal is itself among the listed phases, one from the Materials Project.", "Technetium has no stable isotope, so this crystal is radioactive."], "values": {"formation_energy_eV_per_atom": -0.053, "energy_above_hull_meV_per_atom": 0, "cohesive_energy_eV_per_atom": 6.32, "band_gap_eV": 0.0, "states_at_fermi_level_per_eV_per_atom": 0.89, "unenhanced_sommerfeld_coefficient_mJ_per_K2_per_mol_of_atoms": 2.11, "density_g_per_cm3": 11.7, "volume_Å3_per_atom": 14.01, "magnetic_order": "none", "dimensions_of_bonding": 3, "is_polar": false, "nearest_neighbours_Å": {"Tc–Tc": 2.67, "Tc–Ru": 2.69}, "neighbours": {"Tc": "8 Tc (4 at 2.67, 2 at 2.70 and 2 at 2.77 Å) and 4 Ru (2 at 2.69 and 2 at 2.73 Å) [anticuboctahedron]", "Ru": "12 Tc (6 at 2.69 and 6 at 2.73 Å) [anticuboctahedron]"}, "shortest_distances_of_other_pairs_Å": {"Ru–Ru": 3.83}, "lowest_mixture_of_other_formulas": [{"formula": "Tc5Ru2", "space_group": "C2/c", "share_of_atoms": 0.7, "formation_energy_eV_per_atom": -0.058, "structure_is_from": "Alexandria"}, {"formula": "Tc5Ru", "space_group": "Cm", "share_of_atoms": 0.3, "formation_energy_eV_per_atom": -0.035, "structure_is_from": "Alexandria"}], "energy_above_that_mixture_meV_per_atom": -2}, "structure": {"cell": {"a": 5.467, "c": 4.33}, "sites": [["Tc", "6h", 0.8353, 0.6706, 0.25], ["Ru", "2c", "1/3", "2/3", 0.25]], "relaxed_in": "r²SCAN", "before_relaxation": {"source": "a calculated one from the Materials Project", "space_group": "P6_3/mmc", "cell": {"a": 5.476, "c": 4.33}, "sites": [["Tc", "6h", 0.836, 0.672, 0.25], ["Ru", "2c", "1/3", "2/3", 0.25]]}}, "notes_on_the_results": {"notes": ["Another structure of this formula, one built by analogy with a form of Re₃Ru, in space group Imm2, lies 2 meV per atom above the crystal, which counts as a tie, and has nearly the same volume.", "No lower state came from starting with parallel or opposed spins."]}, "run_times": {"relaxation_and_ground_state": ["r²SCAN single point, 13 runs (8 atoms): from 4 s (392 k-points, light settings) to 14 s (392 k-points, spin-polarised, light settings) on 4 vCPUs (AMD EPYC), summing to 89 s.", "r²SCAN single point, 5 runs (16 atoms, spin-polarised, light settings): from 11 s (192 k-points) to 31 s (196 k-points) on 16 vCPUs, summing to 89 s.", "r²SCAN relaxation (8 atoms, 441 k-points, 6 steps): 8 s on 4 vCPUs (AMD EPYC).", "r²SCAN relaxation (8 atoms, 972 k-points, 4 steps): 7 s on 16 vCPUs (AMD EPYC).", "r²SCAN single point with band energies (8 atoms, 441 k-points, bands at 166 k-points): 8 s on 4 vCPUs (AMD EPYC).", "Together these used 33 vCPU-minutes."]}}